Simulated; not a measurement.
{"formula": "NdRu2P2", "space_group": "I4/mmm", "property": "surface energy and work function", "of": {"face": "(1 0 1)", "termination": "P, with Ru at 0.42 Å beneath it as cut"}, "method": {"name": "r²SCAN on a slab", "program": "our DFT code", "known_error": "In our r²SCAN tests, work functions were 0.2 eV too low on average and up to 0.7 (37 faces of 16 crystals), and five elements' mean surface energies within 21% of measurement; compounds' are untested."}, "notes": ["The surface stress is rough: in our test on one face of a metal, it went from 0.8 to 1.9 N/m with the mesh and the thickness.", "The cut breaks 17.8 Nd–P (3.19 Å), 8.9 Nd–Ru (3.29 Å), 8.9 Ru–P (2.32 Å) and 8.9 Ru–Ru (2.85 Å) bonds per nm², for the two new faces together.", "The slab is bare and stoichiometric. A learned potential (PET-OMat) chose its cut and starting positions, from which r²SCAN relaxed it. A reconstruction may have been missed, and no other thickness was tried.", "The remaining notes are on the crystal's structure and ground state.", "Nd is calculated as trivalent, with its 4f electrons held in the core, so their moment and levels are left out. Its PAW file is pslibrary's, regenerated with an added f projector that was set by agreement with VASP."], "structure": {"cell": {"a": 4.027, "c": 10.419}, "sites": [["Nd", "2a", 0, 0, 0], ["Ru", "4d", 0, 0.5, 0.25], ["P", "4e", 0, 0, 0.3611]], "relaxed_in": "r²SCAN", "starting_structure": "a calculated one from the Materials Project", "slab": {"atoms": 20, "thickness_A": 15.0, "surface_cell": {"a": 4.03, "b": 5.94, "gamma": 109.8}}}, "values": {"surface_energy_J_per_m2": 1.65, "work_function_eV": 4.75, "tensile_surface_stress_averaged_over_directions_N_per_m": 2.4, "outer_atoms_move_out_from_slab_middle_A": {"P": 0.0}}, "ground_state": {"method": "r²SCAN", "program": "our DFT code", "energy_above_hull_meV_per_atom": 0, "magnetic_order_without_4f_moments": "none"}, "run_times": {"this_property": ["The learned potential PET-OMat, first guess at the structure, which DFT may not use (5 atoms): 10 s on 4 vCPUs (Intel Xeon).", "The learned potential PET-OMat, screening and relaxations of candidate slabs, 3 runs (at most 112 atoms): from 49 s (1 face) to 2.1 min (12 faces) on 16 vCPUs (AMD EPYC), summing to 3.9 min.", "Our DFT code, r²SCAN relaxation in a fixed cell, 4 runs (cell with vacuum): from 19 s (15 atoms, 81 k-points, 5 steps) to 84 s (30 atoms, 45 k-points, 9 steps) on 16 vCPUs (AMD EPYC), summing to 2.9 min.", "Our DFT code, r²SCAN single point, 4 runs: from 43 s (5 atoms, 2,548 k-points) to 63 s (5 atoms, 2,450 k-points) on 4 vCPUs (AMD EPYC), summing to 3.8 min.", "Our DFT code, r²SCAN single point, 4 runs: from 29 s (20 atoms, 196 k-points, cell with vacuum) to 76 s (30 atoms, 98 k-points, cell with vacuum) on 16 vCPUs (AMD EPYC), summing to 3.3 min.", "Together these used 2.9 vCPU-hours.", "These runs were for 4 cuts of its faces together."]}}